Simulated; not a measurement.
{"formula": "RhSn2", "space_group": "I4/mcm", "property": "relaxed structure and ground state", "method": {"name": "revPBE", "program": "dft", "in_general": "The crystal is relaxed with density functional theory in a plane-wave PAW code, using revPBE, a GGA functional, with spin. DFT starts from a learned potential's guess (PET-MAD or PET-OMat) where that lies near the starting structure, and from the starting structure too where the guess goes far. A few collinear magnetic orders are tried wherever a moment survives, and the relaxation keeps the starting symmetry unless such an order lowers it. All this is at 0 K, for perfectly ordered crystals, without zero-point energy, spin–orbit coupling, a Hubbard U or long-range dispersion forces."}, "structure": {"cell": {"a": 6.53, "c": 5.791}, "sites": [["Rh", "4a", 0, 0, 0.25], ["Sn", "8h", 0.1625, 0.6625, 0]], "relaxed_in": "revPBE", "starting_structure": "a measured one from the Crystallography Open Database", "before_relaxation": {"space_group": "I4/mcm", "cell": {"a": 6.41, "c": 5.656}, "sites": [["Rh", "4a", 0, 0, 0.25], ["Sn", "8h", 0.1605, 0.6605, 0]]}}, "values": {"volume_Å3_per_atom": 20.58, "density_g_per_cm3": 9.15, "formation_energy_eV_per_atom": -0.356, "band_gap_eV": 0.0, "magnetic_order": "none"}, "measured": ["Measured at an unlisted temperature: a = 6.410 Å and c = 5.656 Å (Havinga et al., Journal of the Less-Common Metals 27, 169, 1972; COD 1523795). The relaxed volume is 6.3% larger. In the measured cell, the relaxed fractional coordinates put every atom within 0.02 Å of its measured place."], "notes_on_the_results": {"notes": ["Relaxed RhSn₂: space group I4/mcm, 6 atoms in the primitive cell, 20.58 Å³ per atom, 9.15 g/cm³", "Neighbours: Rh has 8 Sn at 2.84 Å and 2 Rh at 2.90 Å. Sn has 4 Rh at 2.84 Å and 11 Sn at 3.00 to 3.59 Å.", "Formation energy: −0.356 eV per atom, from fcc Rh (space group Fm-3m) and grey Sn (space group Fd-3m).", "Magnetism: no moments. No lower state came from starting with parallel spins.", "Band gap (revPBE): none, so it is a metal. The density of states at the Fermi level, averaged over about 0.1 eV, is 0.43 per eV per atom."]}, "run_times": {"this_calculation": ["revPBE single point, 5 runs (6 atoms): from 4 s (72 k-points, spin-polarised) to 11 s (256 k-points, spin-polarised, light settings) on 4 vCPUs, summing to 30 s.", "revPBE relaxation (6 atoms, 7×7×7 k-mesh, 5 steps): 7 s on 4 vCPUs (AMD EPYC).", "revPBE single point with band energies (6 atoms, 7×7×7 k-mesh, bands at 163 k-points): 15 s on 4 vCPUs (Intel Xeon).", "Together these used 3.5 vCPU-minutes."]}}